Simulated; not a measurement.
{"formula": "Ba3Bi2(PO4)4", "space_group": "C2/c", "property": "point defect", "of": {"defect": "Ba on Bi's site"}, "method": {"name": "HSE06 supercell at one k-point, with the atoms held where r²SCAN left them after a search in PBEsol, and corrected for its size", "program": "VASP 6.6.1, with our DFT code for the band gap and the permittivities, and pydefect 0.10.1 for the correction", "known_error": "This sort of defect wasn't checked systematically, but donors' levels deeper than 0.1 eV were 0.3 eV from measured ones on average, and anion vacancies' 0.5 eV; it binds localised holes less deeply than our study in r²SCAN, by up to 2 eV in the widest gaps."}, "notes": ["Charges from +1 to −1 were calculated, in a supercell of 100 atoms whose images lie 11.1 Å apart. There, at one mean-value k-point, away from Γ, VASP relaxed eight defect structures with PBEsol, and then, with r²SCAN, the best at each charge that the defect held. A relaxation stops, often at its first step in the second functional, once it is predicted to gain under 4 meV more in the first or 8 meV in the second, and that gain is counted. One that runs out of steps may have up to 50 meV left. The size correction (after Kumagai and Oba) uses a static permittivity of 9 to 26 by axis.", "Only the nearest neighbours are listed, so longer bonds may be left out.", "In such a compound of Bi, HSE06's gap may be too wide as well as too narrow, and the levels' depths err with it.", "The remaining notes are on the crystal's structure and ground state.", "With spin–orbit coupling a gap in r²SCAN is usually too narrow, so it needn't be nearer the real one than the gap without."], "caution": "The crystal's structure or ground state is in some doubt; see the notes after the results.", "values": {"host_band_gap_eV": 5.54, "stable_charges": [0, -1], "further_charges_may_be_stable": true, "transition_levels": [{"charges": "0/-1", "above_valence_band_eV": 0.69, "below_conduction_band_eV": 4.84}]}, "structure": {"cell": {"a": 20.474, "b": 8.804, "c": 8.739, "beta": 109.99}, "sites": [["Ba", "4e", 0, 0.0548, 0.25], ["Ba", "8f", 0.2166, 0.0622, 0.7744], ["Bi", "8f", 0.0812, 0.4418, 0.6843], ["P", "8f", 0.1112, 0.2127, 0.9876], ["P", "8f", 0.1447, 0.3061, 0.4508], ["O", "8f", 0.0651, 0.319, 0.4031], ["O", "8f", 0.0737, 0.0889, 0.0467], ["O", "8f", 0.0795, 0.3736, -0.0034], ["O", "8f", 0.0949, 0.1934, 0.7987], ["O", "8f", 0.1695, 0.4263, 0.3517], ["O", "8f", 0.1733, 0.358, 0.6347], ["O", "8f", 0.1708, 0.1485, 0.4386], ["O", "8f", 0.1896, 0.2079, 0.0731]], "relaxed_in": "r²SCAN", "starting_structure": "a measured one from the Crystallography Open Database"}, "ground_state": {"method": "r²SCAN", "program": "our DFT code", "energy_above_hull_meV_per_atom": 0, "magnetic_order": "none"}, "notes_on_the_results": {"notes": ["VASP then ran HSE06 on two of the defect's structures and on the perfect cell, with the atoms held. Those are the states that were stable in r²SCAN or might become so, and the hybrid hasn't tested any other charge. The valence-band top is the perfect cell's highest level, moved by r²SCAN's step from its k-point to the true top, and the gap of 5.5 eV is HSE06's by our DFT code. These values leave out spin–orbit coupling, which narrows the ground state's gap by 0.78 eV.", "As the Fermi level rises through the gap, the defect's charge goes from 0 to −1. (0/−1) lies 0.69 eV above the valence-band top and 4.84 eV below the conduction-band bottom. No positive state was found to be stable in the gap (but no starting structure put a second hole into the first one's distortion).", "Counting from the valence-band top, the study from r²SCAN's energies, in the same gap, has (0/−1) at 1.50 eV. That study's energy at a charge of 0 isn't plain r²SCAN's, whose self-interaction tends to spread a carrier. The trapped hole's energy is taken from its orbital, as calculated in the same structure without that carrier.", "At a charge of −1, it has 9 O at 2.57 to 3.11 Å, where Bi had 7 O at 2.20 to 2.94 Å, and lies 0.4 Å off the site. At a charge of 0, with one unpaired electron and 88% of the atoms' spin on two O, it has 9 O at 2.56 to 3.04 Å, where Bi had 7 O at 2.20 to 2.94 Å, and lies 0.4 Å off the site.", "With self-interaction taken out, the study in r²SCAN traps a hole 1.50 eV from the valence-band top, at a charge of 0. Methods can differ by half an eV or more on such a carrier, even on one structure.", "The remaining notes are on the crystal's structure and ground state.", "The ground state's band edges weren't searched for again with spin–orbit coupling, so its gap with that may be too wide.", "Without spin–orbit coupling, a wide gap in r²SCAN of an oxide of Bi is typically within about 10% of the measured edge of absorption."]}, "run_times": {"this_property": ["Our DFT code, r²SCAN single point (50 atoms, 16 k-points): 9 s on 16 vCPUs (AMD EPYC).", "Our DFT code, HSE06 single point with band energies (50 atoms, 9 k-points, bands at 2 k-points): 3.1 min on 16 vCPUs (AMD EPYC).", "Our DFT code, r²SCAN single point with band energies (50 atoms, 32 k-points, bands at 4 k-points): 10 s on 16 vCPUs (AMD EPYC).", "Our DFT code, r²SCAN DFPT Γ-point phonons, permittivity and Born charges with their ground state (50 atoms, 16 k-points, further k-points of its own for the field's response): 2.1 min on 16 vCPUs (AMD EPYC).", "pydefect, finite-size charge corrections, 18 runs: 2 to 3 s each on 4 vCPUs, summing to 43 s.", "Its runs, timed or not, include those on the perfect crystal, and the semilocal search for the defect's structures."]}}